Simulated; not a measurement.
{"fragment": "SiHSi", "formula": "Si2H", "face": "Rh(100)", "about": "Part of a network of reactions for the thermal atomic layer deposition of Rh on itself. The slab was cut from the crystal at rev-vdW-DF2's lattice (a = 3.811 Å), and is 7.6 Å thick, with its lowest 60% of atoms held. In rev-vdW-DF2 its surface energy is 14% above that of the lowest face that was tried, (111). In rev-vdW-DF2's tests of this slab with Cl, CO and an adatom, a finer k-mesh than the energies' moved an energy of adsorption by up to 0.01 eV (0.6%), a wider cell (where the site was the same) by 0.007 eV (0.4%), and more held layers by 0.02 eV (1.1%), where the percentages are of those energies' mean size.", "method": "Plane-wave PAW DFT. rev-vdW-DF2 made the structures and vibrations, from starts that learned potentials proposed, and r²SCAN+rVV10, optB88-vdW and RPBE are single points on those structures. optB88-vdW is close kin to rev-vdW-DF2, so their agreement shows little, and RPBE has no dispersion, so it binds large fragments too weakly. A star marks what is adsorbed. Each fragment is alone in its cell on a clean face, where a film that grows is crowded and rough. Energies are electronic, with no zero-point energy unless they say so. The slab is Rh80, with its lowest 48 atoms held, in a cell of 1.16 nm² by 22.5 Å, with a dipole correction. Its k-mesh is 2×2 shifted for structures and 3×3 for energies, which are extrapolated from a Gaussian smearing of 0.2 eV. Each energy had a search for lower electronic states. rev-vdW-DF2's also tested for a magnet, and the other methods have spin only where it found one. Free molecules and solids were relaxed in rev-vdW-DF2 too, in cells and meshes of their own, and each method has one cutoff for them and the slab. Atoms count as bonded within 1.22 times the sum of their covalent radii plus 0.1 Å, and hollows of different stacking aren't told apart. Wavenumbers are with the slab held still, so by the reduced mass the stretch of a bond to one of its atoms is too low, by up to about half where that atom is much the lighter.", "search": "The learned potential PET-MAD relaxed 40 starts, which were made by docking it at random sites. It then tried 16 changes to the lowest. Another learned potential relaxed 96 more starts. DFT relaxed 1 of the proposed structures.", "known_errors": ["Against 9 binding energies of H, O and small molecules on Ru, Rh and Ir, derived from measurements, the mean absolute error was 0.33 eV (29% of the mean size) in rev-vdW-DF2, 0.49 (43%) in r²SCAN+rVV10, 0.33 (29%) in optB88-vdW and 0.29 (25%) in RPBE. In rev-vdW-DF2, all of them were too strong. RPBE's error is mostly that of NH₃ and two alkanes, which it binds too weakly or not at all. In rev-vdW-DF2, 7 differences between them of over 0.2 eV (0.61 on average) were 25% off, and 100% had the right sign. So rev-vdW-DF2 missed our pass mark (0.2 eV and 25%, with differences under 50% off and 85% right in sign). Trends between faces are barely tested. No measured case had a halogen, a precursor or a large ligand, or was on Mo or a compound.", "A random 75 early fragments were searched again, about three times as hard and from another seed. In rev-vdW-DF2 that found a state over 0.1 eV lower (3% of a mean formation energy) in 6 of them, by at most 0.8 eV. The larger ones among them had had about 50 to 65 starts on PET-MAD, where later ones have 112."], "first_starts_that_became_something_else_on_PET-MAD": {"Si2* + H*": 26}, "formation_energy_eV": {"reaction": "2 SiH4(g) → SiHSi* + 3.5 H2(g)", "rev-vdW-DF2": -4.67, "r²SCAN+rVV10": -5.07, "optB88-vdW": -4.35, "RPBE": -3.83, "range": "1.24 eV, 28% of their mean size (0.72 eV without RPBE)", "signs": "agree"}, "in_rev-vdW-DF2": {"bonded": "Si to 4 Rh (×2)", "bonds_to_the_slab_Å": {"Si1–Rh(s)": [2.31, 2.31, 2.35, 2.35], "Si2–Rh(s)": [2.37, 2.37, 2.41, 2.41]}, "own_bonds_Å": {"Si1–Si2": 2.89, "Si2–H3": 1.5}, "bader_charge_e": 1.51, "bader_charges_e": {"Si1": 0.8, "Si2": 1.32, "H3": -0.62}, "work_function_eV": {"clean": 5.37, "with_it": 5.26}, "d_band_centre_of_the_bonded_atoms_when_clean_eV": -1.69, "largest_move_of_a_slab_atom_Å": 0.17, "wavenumbers_cm-1": "242 245 266 289 301 320 508 552 2089", "structure_Å": "Si1 0.00 0.00 1.34; Si2 0.00 -2.89 1.48; H3 0.00 -2.93 2.98; Rh(s) 1.41 1.33 0.07; Rh(s) 1.42 -1.45 0.15; Rh(s) -1.41 1.33 0.07; Rh(s) -1.42 -1.45 0.15; Rh(s) 1.37 -4.16 0.03; Rh(s) -1.37 -4.16 0.03"}, "run_times": ["a search for a fragment's poses with the learned potential PET-MAD (83 atoms): 157 s on 16 vCPUs (Intel Xeon).", "relaxations with a learned potential, and not DFT (83 atoms): 8 s on one shared H100.", "rev-vdW-DF2 relaxation of a slab, 2 runs (80 to 83 atoms): 67 to 254 s each on 16 vCPUs (Intel Xeon).", "rev-vdW-DF2 single point on a slab, with a search for lower electronic states, 3 runs (80 to 83 atoms): 26 to 531 s each on 16 vCPUs (AMD EPYC, Intel Xeon).", "r²SCAN+rVV10 single point on a slab, with a search for lower electronic states, 2 runs (80 to 83 atoms): 238 to 309 s each on 16 vCPUs (Intel Xeon).", "optB88-vdW single point on a slab, with a search for lower electronic states, 2 runs (80 to 83 atoms): 53 to 98 s each on 16 vCPUs (AMD EPYC, Intel Xeon).", "RPBE single point on a slab, with a search for lower electronic states, 2 runs (80 to 83 atoms): 41 to 89 s each on 16 vCPUs (Intel Xeon).", "rev-vdW-DF2 force constants of an adsorbate by finite differences in the DFT code (83 atoms): 279 s on 16 vCPUs (AMD EPYC)."]}